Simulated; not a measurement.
{"formula": "MgZnTeSe", "space_group": "R3m", "property": "vacancy", "of": {"defect": "Te vacancy", "charge": 0}, "method": {"name": "r²SCAN+rVV10 supercell, relaxed in a fixed cell", "program": "dft", "known_error": "In 25 pure metals the vacancy's energy was 0.3 eV from the measured one on average and up to 1.1 eV off, and five vacancies other than O's in compounds with a gap were 0.2 to 1.1 eV too low; no alloy or metallic compound was checked, and of magnetic compounds only two oxides, whose O vacancies were 0.3 and 0.9 eV too high."}, "notes": ["It is in a supercell of 64 atoms that repeats every 12.0 Å.", "In the compound the chemical potential of Te is at most its element's, and wherever it is lower, the vacancy costs less by as much.", "Only the neutral defect was calculated, though in a crystal with a gap a charged one may cost less.", "The values leave out spin–orbit coupling.", "The remaining notes are on the crystal's structure and ground state.", "The gap in r²SCAN+rVV10 is typically 20 to 30% too narrow, by our tests.", "With spin–orbit coupling a gap in r²SCAN+rVV10 is usually too narrow, so it needn't be nearer the real one than the gap without."], "values": {"formation_energy_with_its_atom_put_in_its_element_eV": 3.59, "the_same_with_no_atom_moved_eV": 4.42, "element_as": "trigonal Te (space group P3_121)", "change_of_net_moment_muB": 0.0}, "structure": {"cell": {"a": 4.263, "c": 20.817}, "sites": [["Mg", "3a", 0, 0, 0], ["Zn", "3a", 0, 0, 0.4881], ["Te", "3a", 0, 0, 0.8654], ["Se", "3a", 0, 0, 0.37]], "relaxed_in": "r²SCAN+rVV10", "starting_structure": "a calculated one, made by putting other elements into a structure from the Materials Project or the Crystallography Open Database and relaxing it with the learned potential PET-OMat"}, "ground_state": {"method": "r²SCAN+rVV10", "program": "dft", "energy_above_hull_meV_per_atom": 38, "magnetic_order": "none"}, "notes_on_the_results": {"notes": ["Relaxing moves the nearest atoms: 3 Zn by between 0.74 Å inwards and 0.45 Å outwards; 1 Mg by 0.27 Å outwards. The only distance that shortens by 0.4 Å or more, to under 3.6 Å, is Zn–Zn, from 4.26 to 2.55 Å.", "The crystal's gap in r²SCAN+rVV10 is 2.17 eV, and the vacancy leaves no level deep in it, and no free electrons or holes. Its filled levels lie in the valence band or near it, so any electrons that it frees lie that low, which doesn't rule out a deep donor.", "A learned potential (PET-OMat) gave DFT its first guess. It also pushed the atoms around this vacancy to look for other minima, and the lowest that it reached in that way led DFT to the form that counts. Such a search can miss a still lower one. Also relaxed: the same site from its first guess, 0.12 eV higher (its largest move is Zn's 0.74 Å and its shortest new contact is Zn–Zn at 2.98 Å)."]}, "run_times": {"this_property": ["The learned potential PET-OMat, relaxations of a supercell with a vacancy (63 atoms, 1 defect position): 37 s on 16 vCPUs (AMD EPYC).", "r²SCAN+rVV10 relaxation in a fixed cell, 4 runs (4 k-points): from 23 s (63 atoms, 4 steps) to 43 s (63 atoms, 10 steps) on 16 vCPUs (Intel Xeon), summing to 2.4 min.", "r²SCAN+rVV10 single point, 9 runs (63 atoms): from 16 s (4 k-points) to 1.8 min (3×3×3 k-mesh) on 16 vCPUs (Intel Xeon), summing to 6.8 min.", "r²SCAN+rVV10 single point (4 atoms, 432 k-points): 12 s on 4 vCPUs (Intel Xeon Platinum 8488C).", "Together these used 2.6 vCPU-hours.", "Its runs, timed or not, include those on the perfect crystal, but not any shared ones behind its element's energy."]}}